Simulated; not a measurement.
{"formula": "HfRhIrSn", "space_group": "F-43m", "property": "Mössbauer parameters", "of": {"nucleus": "193Ir"}, "method": {"name": "r²SCAN", "program": "dft", "known_error": "These runs use the DFT code's usual PAW data, as the ground state did."}, "notes": ["The hyperfine field rests on the calculated magnetic order, leaves out its orbital and dipolar parts, which can be as large, and isn't given as a value. It has hardly been tested at this nucleus, and may be several times off.", "Spin–orbit coupling is left out, which can move the gradients at and beside Hf, Ir and Sn. In our tests it moved some heavy elements' by next to nothing, and Bi's in Bi₂Se₃ by over half.", "The gradients are those of the magnetic state, whose order, uneven filling of the orbitals or slight distortion can give a site a gradient or an asymmetry that the structure's symmetry forbids.", "The remaining notes are on the crystal's structure and ground state.", "The magnetic orders were compared without spin–orbit coupling, which is strong on Rh, and can change which is lowest."], "caution": "The crystal's structure or ground state is in some doubt; see the notes after the results.", "values": {"sites": {"Ir": {"isomer_shift_mm_per_s": 0.17, "quadrupole_splitting_mm_per_s": 0.03, "Vzz_1e21_V_per_m2": 0.182, "asymmetry": 0, "Vzz_axis": "along ⟨111⟩ (along its bonds to Hf and Sn)", "contact_hyperfine_field_T": null}}}, "structure": {"cell": {"a": 6.478}, "sites": [["Hf", "4a", 0, 0, 0], ["Rh", "4c", 0.25, 0.25, 0.25], ["Ir", "4d", 0.75, 0.75, 0.75], ["Sn", "4b", 0.5, 0.5, 0.5]], "relaxed_in": "r²SCAN", "starting_structure": "a calculated one from the Alexandria database"}, "ground_state": {"method": "r²SCAN", "program": "dft", "energy_above_hull_meV_per_atom": 120, "magnetic_order": "antiferromagnetic"}, "notes_on_the_results": {"notes": ["The parameters are for atoms at rest. Velocities are for the γ ray of 73 keV. The splitting has the sign of eQVzz, for the ground level's tabulated quadrupole moment Q of +751 mb (Stone, IAEA, INDC(NDS)-0833, 2021).", "At Ir the calculation gives a contact hyperfine field of zero.", "By Löwdin's projections in the DFT code, Ir's d orbitals hold 8.14 electrons, and dxy + dx²−y² − (dxz + dyz)/2 − dz² is 0.00, with z along the axis of Vzz. These counts move charge from anions to cations, so they compare only between sites with like neighbours, and to about 0.03 electron. A positive imbalance makes Vzz more positive, but uneven p orbitals, which aren't counted, often outweigh it.", "The isomer shift is against Ir metal, from the density at the nucleus by a straight line that is fitted to the measured shifts of 7 sites. So few sites make the known error itself unsure, and five of them are complex ions, which we calculated in salts of our own choice.", "The structure's symmetry would allow no gradient at Ir, but the magnetic order, or a distortion too slight to be shown, breaks that symmetry.", "The remaining notes are on the crystal's structure and ground state.", "DFT often gives a metal weak moments that the real one lacks, so this one's may not be real."]}, "run_times": {"this_property": ["r²SCAN single point with electric field gradients (8 atoms, 2,916 k-points, spin-polarised): 2.0 min on 16 vCPUs (Intel Xeon).", "r²SCAN single point with electric field gradients on a coarser k-mesh as a check (8 atoms, 1,372 k-points, spin-polarised): 4.2 min on 4 vCPUs (Intel Xeon).", "r²SCAN single point (8 atoms, 1,728 k-points, spin-polarised): 1.9 min on 16 vCPUs (Intel Xeon).", "Together these used 78 vCPU-minutes."]}}